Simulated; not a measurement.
{"step": "CH3I* → CH3* + I*", "face": "C49-TiSi₂(021)", "about": "Part of a network of reactions for the thermal atomic layer deposition of TiSi2 on itself. The slab was cut from the crystal at rev-vdW-DF2's lattice (a = 3.537, b = 13.585, c = 3.572 Å), and is 8.6 Å thick, with its lowest 56% of atoms held and Si outermost. In rev-vdW-DF2 it had the lowest surface energy, by only 0.1%, of 34 endings of 9 low-index faces that aren't polar, each in its smallest cell, at chemical potentials midway between those of the film's equilibria with its two neighbouring solids. In rev-vdW-DF2's tests of this slab with Cl, CO and an adatom, a finer k-mesh than the energies' moved an energy of adsorption by up to 0.010 eV (0.7%), a wider cell (where the site was the same) by 0.01 eV (0.8%), and more held layers by 0.04 eV (3.3%), where the percentages are of those energies' mean size. By rev-vdW-DF2's static energies this ending would take up more Si even at the film's Si-poor limit, so a lone fragment here binds to a face that would probably be partly covered. The solid TiSi2 of a cycle's reactions is the usual form, against which this one's static energy is -0.015 eV an atom in rev-vdW-DF2. The film is taken to be this form of the crystal, though it may grow in another, or be amorphous.", "method": "Plane-wave PAW DFT in our DFT code. rev-vdW-DF2 made the structures and vibrations, from starts that learned potentials proposed, and r²SCAN+rVV10, optB88-vdW and RPBE are single points on those structures. optB88-vdW is close kin to rev-vdW-DF2, so their agreement shows little, and RPBE has no dispersion, so it binds large fragments too weakly. A star marks what is adsorbed. Each fragment is alone in its cell on a clean face, where a film that grows is crowded and rough. Energies are electronic, with no zero-point energy unless they say so. The slab is Ti30Si60, with its lowest 50 atoms held, in a cell of 1.36 nm² by 25 Å, with a dipole correction. Its k-mesh is 2×2 shifted for structures and 3×3 for energies, which are extrapolated from a Gaussian smearing of 0.2 eV. Each energy had a search for lower electronic states. rev-vdW-DF2's also tested for a magnet, and the other methods have spin only where it found one. Wavenumbers are with the slab held still, so by the reduced mass the stretch of a bond to one of its atoms is too low, by up to about half where that atom is much the lighter. Reactants and products are each at their lowest found, and apart, from runs that aren't among those timed here. Free molecules and solids were relaxed in rev-vdW-DF2 too, in cells and meshes of their own, and each method has one cutoff for them and the slab. Atoms count as bonded within 1.22 times the sum of their covalent radii plus 0.1 Å, and hollows of different stacking aren't told apart.", "search": "The learned potential PET-MAD began 18 scans and 40 guesses with the bonds half made, and refined the lowest, which it also tried at 24 other places. Another learned potential climbed from 32 copies of the lowest tops. DFT tried 4 of the lowest paths, and a lower one may exist. Moves between sites and conformers are taken to be faster than the step. One calculator jumped between all these structures, which is the likely cause of any warning on its trajectory's energy.", "known_errors": ["Against 15 barriers of small molecules on Ru, Rh, Ir and NiAl, derived from measurements (three are those of functionals that match molecular beams, one of them RPBE), the mean absolute error was 0.41 eV (46% of the mean size) in rev-vdW-DF2, 0.50 (55%) in r²SCAN+rVV10, 0.35 (39%) in optB88-vdW and 0.16 (18%) in RPBE. On average rev-vdW-DF2 put the 7 from the gas 0.56 eV (77%) too low, the 5 splittings on the surface 0.29 eV (31%) too low and the 3 recombinations 0.28 eV (22%) too high. In rev-vdW-DF2, 29 differences between them of over 0.2 eV (0.87 on average) were 58% off, and 86% had the right sign. So rev-vdW-DF2 missed our pass mark (0.2 eV and 25%, with differences under 50% off and 85% right in sign). RPBE met it. Trends between faces are barely tested. No measured case had a halogen, a precursor or a large ligand, or was on Mo or a silicide.", "A random 162 steps were searched again on PET-MAD alone, about three times as hard and from another seed. In rev-vdW-DF2 its top was over 0.1 eV lower (about 14% of a typical barrier) in 24, and that much higher in 11. Only 10 of the lower ones were converged saddles that lead to the products, and those were at most 0.5 eV lower.", "As a test of the program alone, VASP made r²SCAN+rVV10 single points on the same structures for 1099 steps of smaller fragments without spin. Its barriers differed from our DFT code's by a mean 0.004 eV (0.6% of their mean size), and by at most 0.03."], "outcome": "The top is a saddle that was converged on DFT's forces, with a negative curvature along its mode. DFT relaxations from its two sides gave the structures before and after it. Those could stop at 0.05 eV/Å, so either may be a shelf and no true minimum.", "top_above_the_reactants_eV": {"rev-vdW-DF2": 0.55, "r²SCAN+rVV10": 0.63, "optB88-vdW": 0.56, "RPBE": 0.63, "range": "0.08 eV, 14% of their mean size (0.08 eV without RPBE)"}, "top_above_the_free_molecule_eV": {"rev-vdW-DF2": 0.0, "r²SCAN+rVV10": 0.09, "optB88-vdW": 0.0, "RPBE": 0.72, "range": "0.72 eV, 356% of their mean size (0.09 eV without RPBE)", "signs": "too near zero to tell"}, "reaction_energy_eV": {"rev-vdW-DF2": -2.04, "r²SCAN+rVV10": -2.32, "optB88-vdW": -1.99, "RPBE": -1.78, "range": "0.54 eV, 27% of their mean size (0.33 eV without RPBE)", "signs": "agree"}, "rates": {"about": "By transition-state theory, at kT/h over the highest in free energy of the top and the two sides, with no tunnelling, diffusion or count of equivalent paths. Where two fragments meet, a constant is per site, and is to be multiplied by both coverages. The adsorbate's atoms vibrate harmonically on a rigid slab, with imaginary modes and those under 50 cm⁻¹ raised to that, which understates the entropy of what is loosely bound.", "°C": [200, 300, 400], "forward": {"rev-vdW-DF2_zero_point_change_to_the_top_eV": -0.06, "rev-vdW-DF2_prefactor_over_the_top_at_300_°C_per_s": "4.4e+12", "log10_rate_constant_per_s": {"rev-vdW-DF2": [7.4, 8.4, 9.1], "r²SCAN+rVV10": [6.6, 7.7, 8.5], "optB88-vdW": [7.3, 8.3, 9.0], "RPBE": [6.6, 7.7, 8.5], "range": [0.8, 0.7, 0.6], "range_without_RPBE": [0.8, 0.7, 0.6]}}, "backward": {"rev-vdW-DF2_zero_point_change_to_the_top_eV": -0.05, "rev-vdW-DF2_prefactor_over_the_top_at_300_°C_per_s": "3.8e+13", "log10_rate_constant_per_s": {"rev-vdW-DF2": [-13.5, -8.7, -5.3], "r²SCAN+rVV10": [-17.3, -11.9, -8.0], "optB88-vdW": [-13.1, -8.4, -5.1], "RPBE": [-11.6, -7.1, -4.0], "range": [5.7, 4.8, 4.0], "range_without_RPBE": [4.2, 3.5, 2.9]}}, "from_the_gas": {"about": "Of an ideal gas that is trapped at every collision, and then either leaves or takes this step, on 15 sites a nm².", "collisions_per_site_and_s_at_10_Pa": [6800.0, 6200.0, 5700.0], "log10_chance_per_collision": {"rev-vdW-DF2": [-2.6, -2.4, -2.3], "r²SCAN+rVV10": [-3.5, -3.2, -3.0], "optB88-vdW": [-2.6, -2.5, -2.3], "RPBE": [-10.2, -8.8, -7.7], "range": [7.6, 6.4, 5.4], "range_without_RPBE": [0.9, 0.8, 0.7]}}}, "in_rev-vdW-DF2": {"apart": {"CH3I*": "I to 1 Si and 1 Ti", "CH3*": "C to 1 Si; H to 1 Ti", "I*": "I to 1 Si and 1 Ti"}, "along_the_path": {"before": {"eV_against_the_top_on_the_structures_mesh": -0.55, "parting_C1–I5_Å": 2.22, "bonded": "I to 1 Si and 1 Ti"}, "top": {"eV_against_the_top_on_the_structures_mesh": 0.0, "parting_C1–I5_Å": 2.72, "bonded": "I to 1 Si and 1 Ti"}, "after": {"eV_against_the_top_on_the_structures_mesh": -2.15, "parting_C1–I5_Å": 3.94, "bonded": "C to 1 Si; I to 1 Si and 1 Ti"}}, "at_the_top": {"bonds_to_the_slab_Å": {"I5–Si(s)": [2.73], "I5–Ti(s)": [2.8]}, "own_bonds_Å": {"C1–H2": 1.09, "C1–H3": 1.09, "C1–H4": 1.09}, "bader_charge_e": -0.35, "bader_charges_e": {"C1": -0.22, "H2": 0.03, "H3": 0.02, "H4": 0.02, "I5": -0.19}, "work_function_eV": {"clean": 4.95, "with_it": 4.8}, "d_band_centre_of_the_bonded_atoms_when_clean_eV": 1.01, "largest_move_of_a_slab_atom_Å": 0.19, "wavenumbers_cm-1": "279i 42 61 73 113 116 209 521 549 952 1366 1389 2974 3093 3116", "structure_Å": "C1 0.00 0.00 2.82; H2 0.93 -0.56 2.75; H3 -0.58 -0.26 3.71; H4 0.10 1.08 2.68; I5 -2.20 -1.06 1.61; Ti(s) -1.93 -0.13 -1.02; Si(s) -3.73 -2.16 -0.37"}}, "notes": ["No barrier was sought between the gas and its adsorbed state."], "run_times": ["a search for a fragment's poses with the learned potential PET-MAD (95 atoms): 210 s on 16 vCPUs (Intel Xeon).", "a search for a step's saddles with the learned potential PET-MAD (95 atoms): 2,453 s on 16 vCPUs (Intel Xeon).", "rev-vdW-DF2 search for a saddle and its ends in our DFT code, with the learned potential PET-MAD choosing the steps, 2 runs (95 atoms): 834 to 1,608 s each on 16 vCPUs (Intel Xeon).", "rev-vdW-DF2 relaxation of a slab in our DFT code (90 atoms): 52 s on 16 vCPUs (Intel Xeon).", "rev-vdW-DF2 single point on a slab in our DFT code, with a search for lower electronic states, 3 runs (90 to 95 atoms): 31 to 583 s each on 16 vCPUs (AMD EPYC, Intel Xeon).", "r²SCAN+rVV10 single point on a slab in our DFT code, with a search for lower electronic states, 2 runs (90 to 95 atoms): 119 to 179 s each on 16 vCPUs (AMD EPYC, Intel Xeon).", "optB88-vdW single point on a slab in our DFT code, with a search for lower electronic states, 2 runs (90 to 95 atoms): 33 to 65 s each on 16 vCPUs (AMD EPYC).", "RPBE single point on a slab in our DFT code, with a search for lower electronic states, 2 runs (90 to 95 atoms): 44 to 60 s each on 16 vCPUs (AMD EPYC).", "searches for saddles and their ends with a learned potential, and not DFT (95 atoms): 27 s on one shared H100.", "rev-vdW-DF2 force constants of an adsorbate by finite differences in our DFT code (95 atoms): 873 s on 16 vCPUs (Intel Xeon)."]}